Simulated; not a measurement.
{"formula": "AgPbF6", "space_group": "P-1", "property": "Bader charges", "method": {"name": "r²SCAN, with Bader's analysis of the density", "program": "our DFT code", "known_error": "In our tests on over 100 crystals, our DFT code's and VASP's mean charges of an element differed by 0.01 e in the median, and by about 0.3 e at most, in perchlorates, where our DFT code's match a calculation with all the electrons."}, "notes": ["A Bader charge is not an oxidation state: in a salt it's usually smaller, and in an alloy it also counts how the atoms share the space.", "Our own script averages the atoms' charges, and gives any maximum of the density on a bond between two like atoms of a non-metal or metalloid to those atoms.", "The values leave out spin–orbit coupling.", "The remaining notes are on the crystal's structure and ground state.", "r²SCAN can choose the wrong magnetic order, or give one to a crystal that really has none."], "caution": "The crystal's structure or ground state is in some doubt; see the notes after the results.", "structure": {"cell": {"a": 5.189, "b": 5.221, "c": 5.785, "alpha": 88.93, "beta": 65.84, "gamma": 61.49}, "sites": [["Ag", "1a", 0, 0, 0], ["Pb", "1g", 0, 0.5, 0.5], ["F", "2i", 0.1368, 0.1096, 0.2613], ["F", "2i", 0.1702, 0.2424, 0.7484], ["F", "2i", 0.4539, 0.4332, 0.2724]], "relaxed_in": "r²SCAN", "starting_structure": "a calculated one from the Materials Project"}, "values": {"mean_charges_e": {"Ag": 1.36, "Pb": 2.5, "F": -0.64}, "mean_basin_volumes_Å3": {"Ag": 15.2, "Pb": 13.2, "F": 15.6}}, "ground_state": {"method": "r²SCAN", "program": "our DFT code", "energy_above_hull_meV_per_atom": 2, "magnetic_order": "antiferromagnetic"}, "notes_on_the_results": {"notes": ["The remaining notes are on the crystal's structure and ground state.", "Without a U, the gap in r²SCAN of a compound with moments on an open d shell can be several times too narrow."]}, "run_times": {"this_property": ["Our DFT code, r²SCAN single point with Bader charges (16 atoms, 160 k-points, spin-polarised): 28 s on 16 vCPUs (Intel Xeon)."]}}